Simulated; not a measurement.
{"formula": "PuRhGa", "space_group": "P-62m", "property": "phonon-limited electrical resistivity", "method": {"name": "An attempt at harmonic phonons and their coupling to each spin's electrons by linear response in PBEsol, without spin–orbit coupling, and then at the Boltzmann equation with the spins held as they came out, whose result our own script scales to the converged plasma energies", "program": "dft", "known_error": "It leaves out magnons and disorder of the spins, and in our tests it gave 0.24 to 0.79 times the measured resistivities of seven magnets that are ordered at 300 K, and Fe's current a polarisation of 21%, against 77% measured in a film (arXiv:2412.20531), but no crystal in those tests has f electrons among its bands. Those runs had passed the checks that this one failed."}, "notes": ["Magnons and disorder of the spins are left out. They add to the resistivity and mix the two spins' currents, the more so the nearer the ordering temperature is, which isn't calculated here. PBEsol treats the f electrons of Pu as ordinary band electrons, which is wrong where they are nearly localised. Spin–orbit coupling, which mixes the spins, is left out too, and may matter with Pu.", "These numbers are for spins that are held in order, which can itself make directions differ. If the real crystal orders only below 300 K, or not at all, then at 300 K its current isn't polarised, and any disordered moments may scatter more than the phonons do.", "It's in PBEsol since we don't run r²SCAN's linear response on magnets.", "The remaining notes are on the crystal's structure and ground state.", "A partly filled 5f shell has several states in r²SCAN, and a calculation can end in one that is up to 0.1 eV per atom above the lowest, with another gap and another ranking of the magnetic orders. In our tests, r²SCAN's volumes for metals with moments on plutonium ran from 6% too small to 10% too large.", "The ground state's moments on plutonium are the spins alone, without the orbital moments that spin–orbit coupling brings. The real moments on plutonium, and their order, may be quite different, and in many such metals they vanish.", "DFT can miss strong correlation in the 5f bands of plutonium, so the real states at the Fermi level may be quite different.", "r²SCAN can give a metal moments that are too large, or that the real one lacks, and can choose the wrong order."], "caution": "Some of these results are doubtful; see the notes after them.", "values": {"resistivity_300K_microohm_cm": null}, "structure": {"cell": {"a": 7.072, "c": 3.955}, "sites": [["Pu", "3f", 0.4223, 0, 0], ["Rh", "1a", 0, 0, 0], ["Rh", "2d", "1/3", "2/3", 0.5], ["Ga", "3g", 0.759, 0, 0.5]], "relaxed_in": "r²SCAN", "starting_structure": "a calculated one from the Materials Project"}, "ground_state": {"method": "r²SCAN", "program": "dft", "energy_above_hull_meV_per_atom": 0, "magnetic_order": "antiferromagnetic"}, "notes_on_the_results": {"notes": ["No value is given. It is a semimetal or a poor metal, with a plasma energy of 0.99 eV and 1.40 states per eV per atom in PBEsol for both spins together, whose few or slow carriers depend too much on the functional and the mesh.", "The run's numbers follow all the same. They may be far off.", "The DFT code relaxed the crystal again in PBEsol, starting from the ground state's magnetic order, where its volume is 4.7% smaller and its cell's proportions change by 3%. The moments within its atoms' spheres are 2% below the ground state's. Linear response gave its harmonic phonons and their coupling to each spin's electrons, on a mesh that stands for a supercell 12 Å wide.", "With the spins held as they came out, the Boltzmann equation gives a perfect crystal 341 μΩ cm from phonons at 300 K, as the inverse of its mean conductivity. Its principal values are 255, 384 and 441. The mean free path, weighted by the current, is 1.31 nm. That is so short that a real crystal's resistivity would begin to saturate.", "Carriers, in PBEsol: those of each spin have a plasma energy of 0.70 eV and 0.70 states per eV per atom, with λ = 0.23 and λ_tr = 0.22. λ_tr counts each collision by how much it turns the current.", "The two spins conduct alike along every direction, so the current isn't polarised.", "By Drude's formula, the resistivity is scaled from the plasma energies on the Fermi surface's mesh to the converged ones. On half as many points along each axis of that mesh, it differs by up to 26%. For a spin that carries much of the current, the density of states on the mesh for the Fermi surface is 14% below the converged one, so λ is probably about as much too low. The phonons' own mesh wasn't refined. At q = (0, 0.5, 0), q = (0, 0.5, 0.25), q = (0.5, 0, 0) and q = (0.5, 0, 0.25) in the reciprocal axes of the cell that is given, where a distortion would double the magnetic cell, the phonons are merely interpolated, so an instability there could be missed.", "The remaining notes are on the crystal's structure and ground state.", "In its magnetic order, a distortion shifts atoms by up to 0.06 Å, which is averaged out in the structure that is given."]}, "run_times": {"this_property": ["PBEsol single point (18 atoms, 36 k-points, spin-polarised): 79 s on 4 vCPUs (AMD EPYC).", "PBEsol single point (18 atoms, 300 k-points, spin-polarised): 58 s on 16 vCPUs (AMD EPYC).", "PBEsol relaxation (18 atoms, 135 k-points, spin-polarised, 8 steps): 3.2 min on 16 vCPUs (AMD EPYC).", "PBEsol DFPT electron–phonon coupling with its ground state and Boltzmann resistivity (18 atoms, 162 k-points, 6-point q-mesh, 3,072-point fine k- and q-mesh, spin-polarised): 3.8 h on 60 vCPUs (AMD EPYC).", "Together these used 228 vCPU-hours."]}}